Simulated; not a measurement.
{"title": "On β-ZrF₄(100) with one added ZrF₄ unit, one Zr atom takes 3 CH₃COO in exchange for the surface's halide", "sort": "ligand exchange", "process": "A model of a step in thermal atomic layer etching. Materials and reagents are varied systematically, so this pair needn't be a known or workable etch.", "surface": "β-ZrF₄(100) with one added ZrF₄ unit. The reacting atom is the added Zr. As prepared it has 6 F as neighbours, of which 2 F are terminal. But the starting surface here is a rebuilt form that a search found, 0.06 eV below the prepared one in r²SCAN+rVV10, in which the Zr atom has 6 F as neighbours.", "notation": "Each energy is that of its equation's right side less the left, so it's negative where energy is released. What isn't in square brackets is a gas.", "series": [{"series": "On fluorides and fluorinated surfaces, a metal atom takes 3 CH₃COO in exchange for the surface's halide", "what_changes": "the surface", "here": "β-ZrF₄(100) with one added ZrF₄ unit"}, {"series": "On β-ZrF₄(100) with one added ZrF₄ unit, one Zr atom takes 3 of an anionic ligand in exchange for the surface's halide", "what_changes": "the ligand", "here": "CH₃COO"}, {"series": "On β-ZrF₄(100) with one added ZrF₄ unit, one Zr atom takes one CH₃COO after another", "what_changes": "their number", "here": 3}], "method": {"slab": "The slab was cut from the crystal, at r²SCAN+rVV10's lattice, as a stoichiometric and nonpolar one whose ending the learned potential PET-MAD chose. Both its sides were relaxed in r²SCAN+rVV10 before its lowest atoms were held. One formula unit was then put on top, in the lowest place that the potential found, as a model of a rough surface. A search with that potential then led to a lower form of its top, which DFT confirmed and relaxed. For this record DFT relaxed all but the 54 held atoms of the slab's 165 (Zr₃₃F₁₃₂), in a periodic cell of 12.59 by 12.59 Å at 75° (1.54 nm²) that is 35 Å high.", "dft": "Plane-wave PAW DFT in our DFT code, with a cutoff of 570 eV (around which the plane waves fade out), the Γ point alone, Gaussian smearing of 0.02 eV and a dipole correction. Each gas is one molecule in a box, at the same cutoff. Structures were converged on r²SCAN+rVV10's own forces, to 0.03 eV/Å unless a doubt says otherwise, by our optimiser, in which a learned potential only chooses the next point. Each energy is then a single point with a search for lower electronic states, magnetic ones included. The values in HSE06-D3(BJ), rev-vdW-DF2, RPBE and ωB97M-V are such single points on r²SCAN+rVV10's structures, and not those methods' own minima or saddles. RPBE has no dispersion term, so can put a state that dispersion binds, as it does a large adsorbed molecule, far too high.", "search": "Each changed surface was searched with the potential PET-MAD-S 1.6, learned from r²SCAN without spin, with D3(BJ) added, in 432 to 480 relaxations from random starts, short hot dynamics, ligands placed anew and hops of anions. Only forms in which every ligand is whole and bonded to the reacting atom, and no other metal atom has moved by over 1.6 Å, were counted. Those counts include a deeper search, from new starts and with more moves of anions, for the surface with 2 CH₃COO on its Zr atom and 2 F fewer, the surface with 3 CH₃COO on its Zr atom and 3 F fewer and the surface without its Zr atom and 4 F. The vacancy was also searched without the limit on moves, which gained 0.1 eV at most. More starts were then made from these states' forms and their relatives' (with other ligands, or more or fewer, on this slab or a like one), and most were first relaxed and ranked with a second learned potential. Such a start led DFT to the given form of [the starting surface] and [the surface with 2 CH₃COO on its Zr atom and 2 F fewer]. This record's counts and times leave out that ranking, and the starts that weren't kept. Molecules' shapes and spins were searched with the learned potential OrbMol-v2. DFT relaxed the lowest one or few of each, and its own lowest is given. A lower form may exist.", "crystal": "The bulk crystal is ZrF₄ in the space group C2/c, relaxed in r²SCAN+rVV10, with a 3×3×4 mesh of k-points."}, "known_errors": ["This sort missed our check against the temperatures at which chlorosilanes and TiCl₄ begin to etch fluoride powders, which tests only an order. Over 17 cases, the energy of an atom's whole removal from one flat face in r²SCAN+rVV10 put 28 of 38 like pairs (74%) in the measured order, where the mark was 75% and chance gives 50%. Those cases rest on seven slabs, and no other ligand or sort of surface was tested.", "A search with twice the effort and another seed led DFT to a form of one of the changed surfaces over 0.1 eV lower in 11 of 46 repeated cases (by up to 1.33 eV). Those repeats were made without any deeper search. On halides, slabs with 1.5 to 2.1 times the atoms changed 12 cases' energies by 0.076 eV on average (2.1% of their mean size), and by at most 0.22. VASP, on the same structures and where it found the same total moments, changed 26 cases' energies by 0.035 eV on average (1.3% of their mean size), and by at most 0.18. A finer k-mesh changed 24 cases' energies by 0.007 eV on average (0.2% of their mean size), and by at most 0.08.", "With two or more ligands on the atom, one search alone can miss a far lower form. ", "Molecules and crystals passed our check of the changes between like cases, against measured or tabulated enthalpies, which include the vibrations that these energies lack. r²SCAN+rVV10's mean errors, with their shares of the enthalpies' mean size, were 0.17 eV (5%) for 19 sublimations of halides, 0.10 eV (9%) for 13 gaseous dimers and adducts, 0.31 eV (33%) for 9 gas reactions that each exchange two to four F for Cl (half of it from InF₃ alone) and 0.33 eV (35%) for 4 reactions that form gaseous acetylacetonates. In the first two groups its values mostly lie above the enthalpies. On r²SCAN+rVV10's structures the four shares were 4, 8, 50 and 52% in HSE06-D3(BJ); 11, 10, 39 and 46% in rev-vdW-DF2; 43, 42, 41 and 53% in RPBE; 4, 5, 35 and 24% in ωB97M-V.", "Energies are electronic ones, extrapolated to no smearing, with no zero-point, thermal or entropy terms and no spin–orbit coupling. They hold for this slab and coverage, and the slab's size wasn't varied for this case.", "These are differences between minima. No barrier was calculated, nor any decomposition of the ligands, and each gas is the one written molecule, though some would condense or form larger ones."], "doubts": ["Some of these results are doubtful; see the notes after them."], "values": [{"quantity": "energy to take up the last ligand from its acid", "definition": "[the surface with 2 CH₃COO on its Zr atom and 2 F fewer] + CH₃COOH → [the surface with 3 CH₃COO on its Zr atom and 3 F fewer] + HF", "eV": {"r²SCAN+rVV10": -0.13, "HSE06-D3(BJ)": -0.21, "rev-vdW-DF2": -0.14, "RPBE": 0.22, "ωB97M-V": -0.18}, "agreement": "The 4 methods with dispersion agree on the sign, and span 0.08 eV, or 62% of r²SCAN+rVV10's value. RPBE, without dispersion, has the opposite sign to r²SCAN+rVV10."}, {"quantity": "energy for the atom to leave with its ligands", "definition": "[the surface with 3 CH₃COO on its Zr atom and 3 F fewer] → [the surface without its Zr atom and 4 F] + ZrF(CH₃COO)₃", "eV": {"r²SCAN+rVV10": 3.67, "HSE06-D3(BJ)": 3.34, "rev-vdW-DF2": 2.88, "RPBE": 0.14, "ωB97M-V": 3.82}, "agreement": "The 4 methods with dispersion agree on the sign, and span 0.94 eV, or 26% of r²SCAN+rVV10's value. RPBE, without dispersion, has the same sign as r²SCAN+rVV10."}, {"quantity": "energy for the atom to leave as its plain halide", "definition": "[the starting surface] → [the surface without its Zr atom and 4 F] + ZrF₄", "eV": {"r²SCAN+rVV10": 2.1, "HSE06-D3(BJ)": 1.54, "rev-vdW-DF2": 1.21, "RPBE": -0.87, "ωB97M-V": 2.12}, "agreement": "The 4 methods with dispersion agree on the sign, and span 0.91 eV, or 43% of r²SCAN+rVV10's value. RPBE, without dispersion, has the opposite sign to r²SCAN+rVV10."}, {"quantity": "energy of the whole removal from this site", "definition": "[the starting surface] + 3 CH₃COOH → [the surface without its Zr atom and 4 F] + ZrF(CH₃COO)₃ + 3 HF", "eV": {"r²SCAN+rVV10": 2.31, "HSE06-D3(BJ)": 1.83, "rev-vdW-DF2": 1.64, "RPBE": 0.18, "ωB97M-V": 2.29}, "agreement": "The 4 methods with dispersion agree on the sign, and span 0.67 eV, or 29% of r²SCAN+rVV10's value. RPBE, without dispersion, has the same sign as r²SCAN+rVV10."}, {"quantity": "energy of the whole removal from the bulk crystal", "definition": "[one Zr atom's share of the bulk crystal] + 3 CH₃COOH → ZrF(CH₃COO)₃ + 3 HF", "eV": {"r²SCAN+rVV10": 2.8, "HSE06-D3(BJ)": 2.58, "rev-vdW-DF2": 2.31, "RPBE": 1.42, "ωB97M-V": 2.79}, "agreement": "The 4 methods with dispersion agree on the sign, and span 0.49 eV, or 17% of r²SCAN+rVV10's value. RPBE, without dispersion, has the same sign as r²SCAN+rVV10."}], "notes": ["HSE06-D3(BJ), rev-vdW-DF2 and above all RPBE put the prepared surface below the rebuilt one, which shifts their values wherever only one side is rebuilt."], "states": {"about": "All of these are r²SCAN+rVV10's, unless a key names another method. An atom's number is its place in the cell, and a bonded neighbour is any atom within about 1.3 times the sum of the covalent radii. A slab's gap and edges are those of the whole thin slab at its k-points, surface states and underside included, so they aren't the material's own. Where a molecule has no bound empty level, its LUMO is a state of its box. The dipole is the whole cell's, and is positive where its positive end is on top. Numbers differ from state to state. Positions are those of the reacting atom, its ligands and their bonded neighbours, or of the atoms around a vacancy, with the vacuum along +z.", "each": [{"state": "the starting surface", "formula": "Zr₃₃F₁₃₂", "other_starts_relaxed_by_dft_lie_higher_by_eV": [0.06], "bonded_neighbours_Å": {"Zr161": "F164 1.88, F146 2.00, F165 2.04, F162 2.07, F141 2.07, F163 2.08"}, "bonds_that_tie_it_to_the_surface_Å": {"Zr161": [2.0, 2.04, 2.07, 2.07, 2.08]}, "bader_charges_e": {"Zr161": 2.88}, "gap_eV": {"r²SCAN+rVV10": 5.35, "HSE06-D3(BJ)": 6.89}, "band_edges_from_the_vacuum_eV": {"r²SCAN+rVV10": {"highest_filled": -10.2, "lowest_empty": -4.84}, "HSE06-D3(BJ)": {"highest_filled": -11.37, "lowest_empty": -4.48}}, "dipole_e_Å": 0.36, "positions_Å": "F141 9.02 8.54 17.37; F146 10.94 7.50 18.76; Zr161 9.47 8.69 19.39; F162 7.69 9.72 19.18; F163 10.50 10.39 18.79; F164 9.75 8.88 21.24; F165 8.31 7.00 19.41"}, {"state": "the surface with 2 CH₃COO on its Zr atom and 2 F fewer", "formula": "Zr₃₃C₄H₆O₄F₁₃₀", "other_starts_relaxed_by_dft_lie_higher_by_eV": [0.34, 0.42, 0.55, 0.62], "bonded_neighbours_Å": {"Zr160": "F162 1.89, F161 2.08, F146 2.10, F163 2.12, F141 2.25, O167 2.13, O174 2.15"}, "bonds_that_tie_it_to_the_surface_Å": {"Zr160": [2.08, 2.1, 2.12, 2.25]}, "ligands'_bonds_to_metal_atoms_Å": ["CH₃COO: O164–Zr26 2.10, O167–Zr160 2.13", "CH₃COO: O171–Zr23 2.07, O174–Zr160 2.15"], "rise_from_its_starting_place_Å": 0.33, "bader_charges_e": {"Zr160": 2.86, "O164": -1.25, "O167": -1.27, "O171": -1.25, "O174": -1.25, "sum over the ligands": -1.21}, "gap_eV": {"r²SCAN+rVV10": 4.26, "HSE06-D3(BJ)": 5.6}, "dipole_e_Å": 0.89}, {"state": "the surface with 3 CH₃COO on its Zr atom and 3 F fewer", "formula": "Zr₃₃C₆H₉O₆F₁₂₉", "other_starts_relaxed_by_dft_lie_higher_by_eV": [0.17, 0.18, 0.26, 0.44], "bonded_neighbours_Å": {"Zr160": "F161 1.90, F146 2.09, F141 2.11, F162 2.16, O163 2.14, O173 2.19, O180 2.21"}, "bonds_that_tie_it_to_the_surface_Å": {"Zr160": [2.09, 2.11, 2.16]}, "ligands'_bonds_to_metal_atoms_Å": ["CH₃COO: O163–Zr160 2.14, O166–Zr26 2.13", "CH₃COO: O170–Zr23 2.06, O173–Zr160 2.19", "CH₃COO: O177–Zr21 2.03, O180–Zr160 2.21"], "rise_from_its_starting_place_Å": 0.57, "bader_charges_e": {"Zr160": 2.85, "O163": -1.27, "O166": -1.25, "O170": -1.25, "O173": -1.25, "O177": -1.28, "O180": -1.25, "sum over the ligands": -1.87}, "gap_eV": {"r²SCAN+rVV10": 4.13, "HSE06-D3(BJ)": 5.46}, "band_edges_from_the_vacuum_eV": {"r²SCAN+rVV10": {"highest_filled": -7.95, "lowest_empty": -3.82}, "HSE06-D3(BJ)": {"highest_filled": -8.9, "lowest_empty": -3.44}}, "dipole_e_Å": 1.25, "positions_Å": "Zr21 5.90 9.69 17.83; Zr23 11.11 11.11 17.09; Zr26 12.40 7.21 17.07; F141 9.83 9.70 18.22; F146 10.95 7.27 18.56; Zr160 10.04 8.53 19.96; F161 10.25 7.22 21.33; F162 8.51 7.32 19.05; O163 12.14 8.85 20.23; C164 13.24 8.31 19.93; C165 14.34 8.33 20.94; O166 13.48 7.72 18.84; H167 14.18 7.48 21.61; H168 15.30 8.21 20.45; H169 14.29 9.24 21.53; O170 11.40 11.63 19.06; C171 10.76 11.62 20.17; C172 10.60 12.93 20.88; O173 10.24 10.59 20.67; H174 11.46 13.57 20.68; H175 9.72 13.41 20.45; H176 10.44 12.78 21.94; O177 7.00 9.95 19.52; C178 7.17 9.58 20.74; C179 6.06 9.85 21.70; O180 8.22 9.02 21.10; H181 5.14 9.42 21.31; H182 5.91 10.93 21.76; H183 6.29 9.44 22.68"}, {"state": "CH₃COOH", "formula": "C₂H₄O₂", "bonded_neighbours_Å": {"H1": "O2 0.97"}, "bader_charges_e": {"H1": 0.59, "O5": -1.23}}, {"state": "HF", "formula": "HF", "bonded_neighbours_Å": {"H1": "F2 0.92"}, "bader_charges_e": {"H1": 0.72, "F2": -0.72}}, {"state": "the surface without its Zr atom and 4 F", "formula": "Zr₃₂F₁₂₈", "other_starts_relaxed_by_dft_lie_higher_by_eV": [0.28], "bonded_neighbours_Å": {"F141": "Zr21 1.88", "F160": "Zr23 1.87", "Zr21": "F141 1.88, F142 1.91, F114 2.12, F111 2.14, F127 2.17, F110 2.21, F128 2.25", "Zr30": "F147 1.87, F128 2.02, F117 2.04, F134 2.04, F139 2.05, F109 2.12", "Zr26": "F148 1.87, F118 2.07, F122 2.08, F120 2.08, F125 2.10, F126 2.15, F121 2.20", "Zr22": "8 F at 2.07 to 2.14"}, "gap_eV": {"r²SCAN+rVV10": 5.56, "HSE06-D3(BJ)": 7.06}, "dipole_e_Å": 0.02, "positions_Å": "Zr21 5.99 9.62 17.95; Zr22 8.85 8.41 15.14; Zr26 12.36 7.21 17.04; Zr30 7.30 5.73 17.91; F141 6.92 10.15 19.50; F160 11.33 11.30 18.92"}, {"state": "ZrF(CH₃COO)₃", "formula": "ZrC₆H₉O₆F", "other_starts_relaxed_by_dft_lie_higher_by_eV": [0.06], "bonded_neighbours_Å": {"Zr1": "F2 1.90, O10 2.17, O3 2.18, O17 2.18, O6 2.23, O20 2.23, O13 2.24, C18 2.57, C4 2.57, C11 2.57"}, "bader_charges_e": {"Zr1": 2.72, "F2": -0.69, "O3": -1.24, "O6": -1.24, "O10": -1.24, "O13": -1.24, "O17": -1.23, "O20": -1.26}, "homo_lumo_gap_eV": {"r²SCAN+rVV10": 5.35, "HSE06-D3(BJ)": 6.7}, "positions_Å": "Zr1 9.20 7.69 10.41; F2 8.50 6.07 9.68; O3 8.23 9.21 9.20; C4 9.13 9.15 8.29; C5 9.02 9.97 7.06; O6 10.10 8.35 8.47; H7 8.36 9.45 6.36; H8 9.99 10.09 6.59; H9 8.57 10.93 7.29; O10 7.62 8.35 11.75; C11 8.07 7.65 12.72; C12 7.39 7.67 14.04; O13 9.11 6.95 12.52; H14 7.67 8.60 14.54; H15 6.31 7.69 13.90; H16 7.70 6.83 14.65; O17 11.27 7.07 10.70; C18 11.59 8.21 11.18; C19 12.99 8.46 11.64; O20 10.70 9.11 11.27; H21 13.69 8.12 10.87; H22 13.14 9.51 11.86; H23 13.17 7.86 12.53"}, {"state": "ZrF₄", "formula": "ZrF₄", "bonded_neighbours_Å": {"Zr1": "F5 1.90, F3 1.90, F2 1.90, F4 1.90"}, "bader_charges_e": {"Zr1": 2.75, "F5": -0.69}}]}, "notes_on_the_results": {"doubts": ["In the surface with 3 CH₃COO on its Zr atom and 3 F fewer the ligands come within 2.8 Å of their periodic images, so its energy is that of a crowded layer."]}, "run_times": ["r²SCAN+rVV10 relaxation in our DFT code, with the learned potential PET-MAD choosing the steps, 16 runs (160 to 183 atoms): 61 to 407 s each on 16 vCPUs (AMD EPYC, AMD EPYC 9755, Intel Xeon, Intel Xeon 6975P-C).", "r²SCAN+rVV10 single point in our DFT code, with a search for lower electronic states, 16 runs (160 to 183 atoms): 142 to 604 s each on 16 vCPUs (AMD EPYC, AMD EPYC 9755, Intel Xeon, Intel Xeon 6975P-C, Intel Xeon Platinum 8259CL).", "search for low forms with the learned potential PET-MAD and D3(BJ), 9 runs (160 to 183 atoms): 2,609 to 7,038 s each on 16 vCPUs (AMD EPYC, Intel Xeon).", "search for low forms with the learned potential PET-MAD and D3(BJ) (165 atoms): 3,458 s on 32 vCPUs (AMD EPYC).", "rev-vdW-DF2 single point in our DFT code, with a search for lower electronic states, 5 runs (160 to 183 atoms): 96 to 202 s each on 16 vCPUs (AMD EPYC, AMD EPYC 9755).", "RPBE single point in our DFT code, with a search for lower electronic states, 5 runs (160 to 183 atoms): 77 to 187 s each on 16 vCPUs (AMD EPYC, AMD EPYC 9755).", "HSE06-D3(BJ) single point in our DFT code, with a search for lower electronic states, 3 runs (165 to 183 atoms): 23 to 33 s each on one H100.", "ωB97M-V single point in our DFT code, with a search for lower electronic states, 3 runs (165 to 183 atoms): 79 to 87 s each on one H100.", "search for a molecule's low forms with the learned potential OrbMol-v2, 4 runs (2 to 23 atoms): 13 to 138 s each on 8 vCPUs (AMD EPYC, Intel Xeon).", "r²SCAN+rVV10 relaxation of a molecule in our DFT code, with the learned potential OrbMol-v2 choosing the steps, 5 runs (2 to 23 atoms): 12 to 70 s each on 16 vCPUs (AMD EPYC, Intel Xeon).", "r²SCAN+rVV10 single point of a molecule in our DFT code, with a search for lower electronic states, 3 runs (2 to 8 atoms): 32 to 44 s each on 8 vCPUs (AMD EPYC).", "rev-vdW-DF2 single point of a molecule in our DFT code, with a search for lower electronic states, 3 runs (2 to 8 atoms): 18 to 25 s each on 8 vCPUs (AMD EPYC).", "RPBE single point of a molecule in our DFT code, with a search for lower electronic states, 3 runs (2 to 8 atoms): 9 to 12 s each on 8 vCPUs (AMD EPYC).", "HSE06-D3(BJ) single point of a molecule in our DFT code, with a search for lower electronic states, 2 runs (2 to 8 atoms): 19 to 28 s each on 8 vCPUs (AMD EPYC).", "ωB97M-V single point of a molecule in our DFT code, with a search for lower electronic states, 2 runs (2 to 8 atoms): 66 to 117 s each on 8 vCPUs (AMD EPYC).", "HSE06-D3(BJ) single point in our DFT code, with a search for lower electronic states, 2 runs (160 atoms): 21 to 22 s each on one H200.", "ωB97M-V single point in our DFT code, with a search for lower electronic states, 2 runs (160 atoms): 59 to 61 s each on one H200.", "r²SCAN+rVV10 single point of a molecule in our DFT code, with a search for lower electronic states, 2 runs (23 atoms): 135 to 141 s each on 16 vCPUs (Intel Xeon).", "rev-vdW-DF2 single point of a molecule in our DFT code, with a search for lower electronic states (23 atoms): 93 s on 16 vCPUs (Intel Xeon).", "RPBE single point of a molecule in our DFT code, with a search for lower electronic states (23 atoms): 31 s on 16 vCPUs (Intel Xeon 6975P-C).", "HSE06-D3(BJ) single point of a molecule in our DFT code, with a search for lower electronic states (23 atoms): 13 s on one H100.", "ωB97M-V single point of a molecule in our DFT code, with a search for lower electronic states (23 atoms): 29 s on one H100.", "HSE06-D3(BJ) single point of a molecule in our DFT code, with a search for lower electronic states (5 atoms): 12 s on one H200.", "ωB97M-V single point of a molecule in our DFT code, with a search for lower electronic states (5 atoms): 14 s on one H200.", "r²SCAN+rVV10 single point of the bulk crystal in our DFT code, with a search for lower electronic states (30 atoms): 18 s on 16 vCPUs (AMD EPYC).", "rev-vdW-DF2 single point of the bulk crystal in our DFT code, with a search for lower electronic states (30 atoms): 11 s on 16 vCPUs (AMD EPYC).", "RPBE single point of the bulk crystal in our DFT code, with a search for lower electronic states (30 atoms): 10 s on 16 vCPUs (AMD EPYC).", "HSE06-D3(BJ) single point of the bulk crystal in our DFT code, with a search for lower electronic states (30 atoms): 23 s on one H200.", "ωB97M-V single point of the bulk crystal in our DFT code, with a search for lower electronic states (30 atoms): 36 s on one H200."]}